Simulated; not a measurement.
{"formula": "Ti2Pt2GaSb", "space_group": "I-42d", "property": "electric field gradients and quadrupole couplings", "method": {"name": "r²SCAN", "program": "dft", "known_error": "In our tests on 74 crystals, 83 quadrupole couplings of various elements lay typically 10% from the measured ones, and within 25% four times in five, though small ones can be far off."}, "notes": ["The gradients are for atoms at rest. Vzz is the tensor's principal value of largest size. A coupling is the size of eQVzz/h, for the isotope's tabulated quadrupole moment Q (Stone, IAEA, INDC(NDS)-0833, 2021).", "Spin–orbit coupling is left out, which can move the gradients at and beside Pt and Sb. In our tests it moved some heavy elements' by next to nothing, and Bi's in Bi₂Se₃ by over half.", "The remaining notes are on the crystal's structure and ground state.", "In an intermetallic compound, boride, carbide or silicide of a transition metal, the gap in r²SCAN can be too wide as well as too narrow.", "With spin–orbit coupling a gap in r²SCAN is usually too narrow, so it needn't be nearer the real one than the gap without."], "caution": "Some of these results are doubtful; see the notes after them.", "values": {"sites": {"Ti": {"Vzz_1e21_V_per_m2": -1.69, "asymmetry": 0.95, "isotope": "49Ti", "quadrupole_coupling_size_MHz": 10.1, "highest_NQR_line_MHz": 1.95}, "Pt": {"Vzz_1e21_V_per_m2": null}, "Ga": {"Vzz_1e21_V_per_m2": -0.76, "asymmetry": 0.0, "isotope": "69Ga", "quadrupole_coupling_size_MHz": 3.16, "highest_NQR_line_MHz": 1.58}, "Sb": {"Vzz_1e21_V_per_m2": 1.3, "asymmetry": 0.0, "Vzz_axis": "along c", "isotope": "121Sb", "quadrupole_coupling_size_MHz": 17.1, "highest_NQR_line_MHz": 5.12}}}, "structure": {"cell": {"a": 6.087, "c": 12.15}, "sites": [["Ti", "8c", 0, 0, 0.2438], ["Pt", "8d", 0.2412, 0.25, 0.125], ["Ga", "4a", 0, 0, 0], ["Sb", "4b", 0, 0, 0.5]], "relaxed_in": "r²SCAN", "starting_structure": "a calculated one from the Open Quantum Materials Database"}, "ground_state": {"method": "r²SCAN", "program": "dft", "energy_above_hull_meV_per_atom": 0, "magnetic_order": "none"}, "notes_on_the_results": {"notes": ["In 10²¹ V/m², Vzz comes out as −12.5 (asymmetry 0.88) at Pt. That isn't given as a value, since it's what is left of large parts that cancel, on which our codes have disagreed.", "By Löwdin's projections, Sb's p orbital along the axis of Vzz holds 1.25 electrons, and the two across it 1.25 each on average. These counts move charge from anions to cations, so they compare only between sites with like neighbours, and to about 0.03 electron. In our tests an imbalance of under 0.2 electron followed the gradient poorly.", "Where the asymmetry is near 1, Vzz's sign and axis say little."]}, "run_times": {"this_property": ["r²SCAN single point with electric field gradients (12 atoms, 200 k-points): 23 s on 4 vCPUs (AMD EPYC).", "r²SCAN single point (12 atoms, 200 k-points): 35 s on 4 vCPUs (AMD EPYC).", "Together these used 3.9 vCPU-minutes."]}}